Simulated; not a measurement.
{"title": "Selective deposition: MoCl₅ [molybdenum pentachloride] on a layer of the inhibitor HBpin [pinacolborane] on amorphous SiO₂ with 4.1 OH per nm²", "layer": {"each_molecule_binds_by": "HBpin + H* → BC₆H₁₂O₂* + H₂", "molecules_in_the_full_cell": 4, "molecules_per_nm2": 2.8, "note": "The layer is taken as given here, whether or not it would form and last at a process's temperature."}, "notation": "A star marks what is bound to the surface, and an inhibitor's group is written as its formula in square brackets.", "series": [{"series": "Selective deposition: MoCl₅ [molybdenum pentachloride] on a layer of HBpin [pinacolborane] on each surface", "what_changes": "the surface"}, {"series": "Selective deposition: each precursor on a layer of HBpin [pinacolborane] on amorphous SiO₂ with 4.1 OH per nm²", "what_changes": "the precursor"}, {"series": "Selective deposition: MoCl₅ [molybdenum pentachloride] on a layer of each inhibitor on amorphous SiO₂ with 4.1 OH per nm²", "what_changes": "the inhibitor"}], "method": {"slab": "The slab was cut from a glass that the learned potential PET-MAD-S 1.6 quenched from the melt, and that r²SCAN+rVV10 relaxed to zero stress. Its lower part is held, and the cut bonds there are capped with H or OH. That potential chose which silanols to condense, and annealed the top, and r²SCAN+rVV10 then chose among several forms. Learned potentials proposed the layer's packing. For this record DFT relaxed all but the 34 held atoms of the slab's 181 (B₄Si₂₉C₂₄H₅₆O₆₈), in a periodic cell of 12.05 by 12.04 Å at 91° (1.45 nm²) that is 30 Å high. Those atoms and that height are the full layer's.", "dft": "Plane-wave PAW DFT, with a cutoff of 540 eV (around which the plane waves fade out), the Γ point alone, Gaussian smearing of 0.01 eV and a dipole correction. Each gas is one molecule in a box, at the same cutoff. Structures were converged on r²SCAN+rVV10's own forces, to 0.05 eV/Å, or at worst 0.1, unless a doubt says otherwise, by our optimiser, in which a learned potential only chooses the next point. Each energy is then a single point with a search for lower electronic states, magnetic ones included. The values in HSE06-D3(BJ), optB88-vdW and rev-vdW-DF2 are such single points on r²SCAN+rVV10's structures, and not those methods' own minima or saddles.", "search": "The structures were proposed by the potential PET-MAD (PET-MAD-S 1.6, learned from r²SCAN without spin), with D3(BJ) added. For binding, the whole precursor was dropped on the layer from up to 32 starts, and the lowest were briefly annealed with the layer. A reaction's own start counts as bound too, unless the potential's way in to it has a hump that would hinder it. A lower start behind such a hump is noted, or listed as a reaction if it binds by over 1.8 eV. Each search's energies count from the lowest, in DFT, of a few forms of the layer alone, among them any lower one that it had itself made. These reactions were searched, unless a note says otherwise: the sort that is fastest on the clean face and up to two others, at the roomiest places that the layer leaves, and the likeliest of a few sorts of attack on the inhibitor. For each, the precursor was lowered into the layer from up to 32 starts, held with its bonds half made, and annealed. The lowest structures were climbed to saddles, or scanned along those bonds. Where the top was low, the precursor was also drawn back out by stages, to look for a higher point on its way in. DFT then converged the best path's top and its products, but didn't follow the path between them. A saddle has a negative curvature in DFT along the reacting bonds, and may have soft unstable motions besides. Where none was reached, the top is a structure that springs held, without the springs' energy, which can lie above or below the true saddle. Where the way in has a top too, the values are for the one whose free energy at 500 K is estimated to be higher, and each rate takes whichever is higher by its own method and temperature. A second learned potential also annealed some of the best structures, and its structure is used where DFT found that clearly lower. A lower pose or path, or another reaction altogether, may exist.", "states": "All of these are r²SCAN+rVV10's, unless a key names another method. An atom's number is its place in the cell, and a bonded neighbour is any atom within about 1.3 times the sum of the covalent radii, which at a saddle can be a mere contact. Energies count from the surface before the step, with any arriving gas far away. Atoms' moments are Hirshfeld's. A slab's gap and edges are those of the whole thin slab at its k-points, surface states and underside included, so they aren't the material's own. The dipole is the whole cell's, and is positive where its positive end is on top. The room above a site is the mean distance to the inhibitors' nearest heavy atom from points 1.5, 3 and 4.5 Å above it, each counted up to 6 Å. Positions are those of the precursor and the atoms that hold it, with the vacuum along +z.", "rates": "Rates are by transition-state theory, from each named method's energies on r²SCAN+rVV10's structures, with a value for each temperature. The spread is the range of the methods' logarithms. rev-vdW-DF2 and optB88-vdW are close kin, so their agreement shows little. Gases are ideal, with their translation, rigid rotation, symmetry number and spin. Calculated vibrations are r²SCAN+rVV10's harmonic ones, of the whole molecule and of the surface's light atoms that it engages. A small imaginary one counts as real, and any under 50 cm⁻¹ is raised to that. Vibrations from the clean face are r²SCAN+rVV10's harmonic ones for the same sort of state without the inhibitor, so they leave out any entropy that crowding takes. Estimated vibrations come from a rule of ours, which turns a gas's rigid motions into soft vibrations and is fitted to calculated ones, so their prefactors are only typical ones. On 919 calculated states, most of them outside that fit, it misses the free energy's thermal part by 12% on average (about 13-fold in a rate at 280 °C), and by far more with bulky ligands, so it's shifted to match a like calculated state where there is one. Every site is taken to cover 0.2 nm², to match the calculated one, to ignore its neighbours and to trap each molecule that strikes it while it's empty. Desorption follows from that by detailed balance. “At once” marks a constant over kT/h, about 10¹³ s⁻¹, where this theory fails and no spread is given. A reaction's rate is how fast an unreacted site is converted for good, if that were its only reaction. A product can fall back until its by-product leaves, or until a further step uses it up, which is assumed to take a second. Only the time that a site spends unreacted is counted, so a rate can exceed that step's. The rate includes the wait for a molecule, so it can't exceed the collisions, and methods that all reach that limit may still differ on the barrier. Tunnelling, other conformers and a weakly bound molecule's free gliding are left out, so the spread isn't the whole error. These are single steps on an ideal face, and not rates of growth."}, "known_errors": ["This method's transition states missed our check against measurements: r²SCAN+rVV10 put 18 of 19, mostly of small molecules on silicon and metals, lower against the gas than experiments do, and was off by 0.38 eV on average (76% of their mean size, or 3.7 decades in a rate at 250 °C), and rev-vdW-DF2 by 0.30 eV (59%). A second check judged r²SCAN+rVV10's mean errors by pass marks that we fixed beforehand. Its measurements are mostly of small molecules, and its desorptions mostly of weakly bound ones, near 200 K. The 55 free-energy barriers to desorption from metals were 22% off, mostly too high, which passes, but is no better than guessing one value for all (rev-vdW-DF2 was 30% off, mostly too low, and misses). Without Au and Ag r²SCAN+rVV10's error is 32%, which would miss. The 31 on bare oxides and graphite were 18% off, which passes (rev-vdW-DF2 was 29% off, and misses). The 20 prefactors of desorption were 1.5 decades off, mostly too high, which only just passes, but is no better than guessing one value for all. The 16 free-energy barriers to a first reaction on metals were 26% off, mostly too low, which misses (rev-vdW-DF2 was 26% off, mostly too low, and misses). The 14 free-energy barriers to a layer's decomposition on metals were 51% off, mostly too high, which misses, and is no better than guessing one value for all (rev-vdW-DF2 was 50% off, and misses). The worst was four times too high, in a perfect layer that left its fragments no free site, and 3 more layers gave no value. The 10 chances that a precursor reacts at a collision were 4.2 decades off, too high in 8, which misses, and is no better than guessing one value for all (rev-vdW-DF2 was 4.0 decades off, too high in 8, and misses). About half of those references are our estimates from the dose that saturates a face, whereas the calculation is for its best site. The 12 chances that H₂ or CH₄ reacts at a collision with a metal were 1.6 decades off, too high in 12, which passes (rev-vdW-DF2 was 1.0 decades off, too high in 10, and passes). The 43 full layers' densities were 27% off, which misses. On metals the outcome was right for 42 of 43 molecules that react on heating, and 18 of 27 that leave whole, which misses. Another 5 of its slowest cases hadn't ended. No rate was checked for a precursor of Mo, Ru or Hf, on a native oxide, or for any precursor on a layer.", "The layer is one packing in a small periodic cell, on an ideal slab, and a missing molecule repeats in every cell. A real layer has a range of gaps, and boundaries and dirt, and can spread aside to make room. A co-reactant can also change it, as by hydrolysing a silane's remaining ligands. So these numbers don't say whether a real film grows. No barrier in a layer has been checked against a measurement.", "Forty cases on layers were searched again, from another seed and with twice the effort. In r²SCAN+rVV10, 76 bound states moved by 0.06 eV on average (5% of the binding), and three were lower by 0.2 to 0.9 eV. 126 reactions' tops moved by 0.15 eV (13% of their mean distance from the gas's level): 12 were lower by 0.2 to 1.3 eV, and 14 higher by 0.2 to 1.0. So the fastest rate at 250 °C moved over a hundredfold on 17 of 75 faces. Both searches share their potentials and their rules for sites, and can miss the same path.", "Outside the rates, energies are electronic ones, extrapolated to no smearing, with no zero-point, thermal or entropy terms and no spin–orbit coupling. They hold for this slab and coverage, and the slab's size wasn't varied for this case.", "These are calculated steps on ideal slabs, and no forecast of whether or where a film grows, even where the methods agree. A rule that we built on such steps called 22 of 50 published cases of selective deposition rightly (44%), where always saying “no selectivity” gets 25.", "The SiO₂ slab isn't in its lowest form. The values here count from the slab as it was prepared, unless they say otherwise."], "doubts": ["This is one patch of 1.5 nm² of one glass, whose sites differ from each other and from other patches'. It has strained small rings, and hollows about 5 Å deep."], "on_the_full_layer": {"the_layer_alone": {"room_above_the_roomiest_site_Å": 3.0, "gap_eV": {"r²SCAN+rVV10": 5.43, "HSE06-D3(BJ)": 6.38}, "band_edges_from_the_vacuum_eV": {"r²SCAN+rVV10": {"highest_filled": -6.16, "lowest_empty": -0.73}, "HSE06-D3(BJ)": {"highest_filled": -6.93, "lowest_empty": -0.55}}, "dipole_e_Å": 0.43}, "binding": {"value": {"quantity": "adsorption energy of the whole precursor, which is negative where it binds", "eV": {"r²SCAN+rVV10": -0.62, "HSE06-D3(BJ)": -0.75, "optB88-vdW": -0.86, "rev-vdW-DF2": -0.59}, "agreement": "The slab's 4 methods with dispersion agree on the sign, and span 0.27 eV, or 44% of r²SCAN+rVV10's value."}, "held_by": "no bond or hydrogen bond, going by distances", "shortest_distances_Å": {"its Cl to an inhibitor's O": 3.04}, "height_of_its_Mo_above_the_undisturbed_layer's_highest_heavy_atom_Å": 0.7, "bader_charge_of_the_bound_molecule_e": -0.02, "notes_on_the_results": {"doubts": ["The search met a form of the layer that lies 0.15 eV below the one that it was given, and its energies count from that."]}}, "reactions": [{"sort": "exchange of its Cl with the face's O–H", "equation": "O–H* + MoCl₅ → O–MoCl₄* + HCl", "outcome": "DFT converged a saddle, which in the learned potential leads from the whole precursor to the products. On the way in between the inhibitors, the potential found no hump that lay above both its own top of the reaction and a level 1.1 eV under the gas.", "values": [{"quantity": "energy of the saddle, from the layer and the gas apart", "eV": {"r²SCAN+rVV10": 1.6, "HSE06-D3(BJ)": 1.68, "optB88-vdW": 1.59, "rev-vdW-DF2": 1.98}, "agreement": "The slab's 4 methods with dispersion agree on the sign, and span 0.39 eV, or 24% of r²SCAN+rVV10's value."}, {"quantity": "barrier, from the bound precursor to the saddle", "eV": {"r²SCAN+rVV10": 2.22, "HSE06-D3(BJ)": 2.43, "optB88-vdW": 2.45, "rev-vdW-DF2": 2.56}, "agreement": "The slab's 4 methods with dispersion span 0.34 eV, or 15% of r²SCAN+rVV10's value."}, {"quantity": "that top less the same reaction's on the clean face, each from its own reactants apart, in its own cell and at its own best site, which needn't be the same one", "eV": {"r²SCAN+rVV10": 2.02, "HSE06-D3(BJ)": 2.19, "optB88-vdW": 2.21, "rev-vdW-DF2": 2.29}, "agreement": "The slab's 4 methods with dispersion agree on the sign, and span 0.27 eV, or 13% of r²SCAN+rVV10's value."}, {"quantity": "reaction energy with all the products on the surface, from the layer and the gas apart", "eV": {"r²SCAN+rVV10": 1.31, "HSE06-D3(BJ)": 1.42, "optB88-vdW": 1.32, "rev-vdW-DF2": 1.75}, "agreement": "The slab's 4 methods with dispersion agree on the sign, and span 0.44 eV, or 34% of r²SCAN+rVV10's value."}, {"quantity": "reaction energy with its last product in the gas, from the layer and the gas apart", "eV": {"r²SCAN+rVV10": 1.54, "HSE06-D3(BJ)": 1.44, "optB88-vdW": 1.52, "rev-vdW-DF2": 1.84}, "agreement": "The slab's 4 methods with dispersion agree on the sign, and span 0.40 eV, or 26% of r²SCAN+rVV10's value."}], "states": [{"state": "the reaction's top", "energy_eV": 1.6, "lengths_Å": {"H91–Cl184": 1.38, "Mo182–O90": 2.02, "O90–H91": 1.49, "Mo182–Cl184": 2.68}, "height_of_its_Mo_above_the_undisturbed_layer's_highest_heavy_atom_Å": -3.3, "bonded_neighbours_Å": {"O90": "Si69 1.63, Mo182 2.02", "H91": "Cl184 1.38", "Mo182": "O90 2.02, Cl183 2.21, Cl186 2.24, Cl187 2.28, Cl185 2.33, Cl184 2.68", "Cl184": "H91 1.38, Mo182 2.68"}, "bader_charges_e": {"O90": -1.4, "H91": 0.47, "Mo182": 2.18, "Cl184": -0.43}, "moments_muB": {"cell": 1.0, "Mo182": 0.83}, "gap_eV": {"r²SCAN+rVV10": 0.8, "HSE06-D3(BJ)": 2.0}, "dipole_e_Å": 0.41}, {"state": "the products on the surface", "energy_eV": 1.31, "lengths_Å": {"H91–Cl184": 1.33, "Mo182–O90": 1.88, "O90–H91": 2.82, "Mo182–Cl184": 2.62}, "height_of_its_Mo_above_the_undisturbed_layer's_highest_heavy_atom_Å": -3.5, "bonded_neighbours_Å": {"O90": "Si69 1.63, Mo182 1.88", "H91": "Cl184 1.33", "Mo182": "O90 1.88, Cl183 2.24, Cl185 2.30, Cl186 2.30, Cl187 2.33, Cl184 2.62", "Cl184": "H91 1.33, Mo182 2.62"}, "bader_charges_e": {"O90": -1.33, "H91": 0.42, "Mo182": 2.24, "Cl184": -0.36}, "moments_muB": {"cell": 1.0, "Mo182": 0.76}, "gap_eV": {"r²SCAN+rVV10": 0.61, "HSE06-D3(BJ)": 1.78}, "dipole_e_Å": 0.21}, {"state": "the surface without what leaves", "energy_eV": 1.54, "lengths_Å": {"Mo182–O90": 1.91}, "height_of_its_Mo_above_the_undisturbed_layer's_highest_heavy_atom_Å": -3.6, "bonded_neighbours_Å": {"O90": "Si69 1.63, Mo182 1.91", "Mo182": "O90 1.91, Cl186 2.16, Cl183 2.22, Cl187 2.27, Cl185 2.34"}, "bader_charges_e": {"O90": -1.33, "Mo182": 2.17}, "moments_muB": {"cell": 1.0, "Mo182": 0.8}, "gap_eV": {"r²SCAN+rVV10": 0.73, "HSE06-D3(BJ)": 1.99}, "dipole_e_Å": 0.41}], "notes_on_the_results": {"doubts": ["The search met a form of the layer that lies 0.15 eV below the one that it was given, and its energies count from that."]}}, {"sort": "an attack across the B–O bond that anchors the inhibitor", "equation": "O–[C₆H₁₂BO₂]* + MoCl₅ → O–MoCl₄* + [C₆H₁₂BO₂]Cl"}], "not_searched": ["The clean face's reaction MoCl₅ → MoCl₄* + Cl* wasn't searched here."], "rates": {"celsius": [250, 400, 550], "gas_pressure_Pa": 10, "log10_collisions_with_a_site_per_second": [4.1, 4.1, 4.0], "the_whole_molecule": {"vibrations": "estimated", "entropy_of_adsorption_J_per_mol_K_at_400_C_and_1_bar": -166, "desorption": {"log10_prefactor_per_second_at_400_C": 16.5, "arrhenius_activation_energy_eV_at_400_C": {"r²SCAN+rVV10": 0.48, "optB88-vdW": 0.71, "HSE06-D3(BJ)": 0.61}, "log10_rate_constant_per_second": {"r²SCAN+rVV10": [11.9, 13.0, "at once"], "rev-vdW-DF2": [12.3, "at once", "at once"], "optB88-vdW": [9.6, 11.2, 12.2], "HSE06-D3(BJ)": [10.7, 12.0, 12.8], "spread": [2.7, null, null]}}, "log10_share_of_sites_taken_if_it_did_not_react": {"r²SCAN+rVV10": [-7.8, -8.9, -9.6], "rev-vdW-DF2": [-8.1, -9.2, -9.8], "optB88-vdW": [-5.5, -7.1, -8.1], "HSE06-D3(BJ)": [-6.5, -7.9, -8.8], "spread": [2.6, 2.1, 1.7]}}, "reactions": [{"equation": "O–H* + MoCl₅ → O–MoCl₄* + HCl", "vibrations": "from the clean face and estimated", "over_its_transition_state_from_the_bound_molecule": {"log10_prefactor_per_second_at_400_C": 12.2, "log10_rate_constant_per_second": {"r²SCAN+rVV10": [-8.5, -3.9, -0.9], "rev-vdW-DF2": [-11.7, -6.4, -3.0], "optB88-vdW": [-10.6, -5.5, -2.3], "HSE06-D3(BJ)": [-10.4, -5.4, -2.2], "spread": [3.2, 2.5, 2.1]}}, "log10_rate_per_site_per_second_if_it_were_the_only_reaction": {"r²SCAN+rVV10": [-16.2, -12.8, -10.5], "rev-vdW-DF2": [-19.8, -15.6, -12.8], "optB88-vdW": [-16.1, -12.6, -10.4], "HSE06-D3(BJ)": [-17.0, -13.3, -11.0], "spread": [3.7, 3.0, 2.4]}}, {"equation": "O–[C₆H₁₂BO₂]* + MoCl₅ → O–MoCl₄* + [C₆H₁₂BO₂]Cl, where the inhibitor's group is in square brackets", "vibrations": "estimated", "over_its_transition_state_from_the_bound_molecule": {"log10_prefactor_per_second_at_400_C": 12.2, "arrhenius_activation_energy_eV_at_400_C": {"r²SCAN+rVV10": 2.06, "rev-vdW-DF2": 2.16, "optB88-vdW": 2.05, "HSE06-D3(BJ)": 2.22}, "log10_rate_constant_per_second": {"r²SCAN+rVV10": [-7.6, -3.2, -0.4], "rev-vdW-DF2": [-8.6, -4.0, -1.0], "optB88-vdW": [-7.6, -3.2, -0.4], "HSE06-D3(BJ)": [-9.1, -4.4, -1.4], "spread": [1.5, 1.2, 1.0]}}, "log10_reverse_rate_constant_per_second": {"r²SCAN+rVV10": [5.5, 7.2, 8.3], "rev-vdW-DF2": [6.5, 8.0, 8.9], "optB88-vdW": [6.2, 7.8, 8.8], "HSE06-D3(BJ)": [4.9, 6.7, 7.9], "spread": [1.6, 1.3, 1.0]}, "log10_chance_that_a_colliding_molecule_reacts_before_it_leaves": {"r²SCAN+rVV10": [-19.6, -16.2, -14.0], "rev-vdW-DF2": [-20.8, -17.2, -14.8], "optB88-vdW": [-17.2, -14.4, -12.5], "HSE06-D3(BJ)": [-19.8, -16.4, -14.2], "spread": [3.6, 2.8, 2.3]}, "log10_rate_per_site_per_second_if_it_were_the_only_reaction": {"r²SCAN+rVV10": [-15.4, -12.1, -10.0], "rev-vdW-DF2": [-16.7, -13.1, -10.8], "optB88-vdW": [-13.1, -10.3, -8.5], "HSE06-D3(BJ)": [-15.7, -12.3, -10.1], "spread": [3.6, 2.8, 2.3]}}]}}, "on_the_layer_with_one_molecule_missing": {"the_layer_alone": {"room_above_the_roomiest_site_Å": 4.0, "gap_eV": {"r²SCAN+rVV10": 5.45, "HSE06-D3(BJ)": 6.4}, "band_edges_from_the_vacuum_eV": {"r²SCAN+rVV10": {"highest_filled": -6.2, "lowest_empty": -0.75}, "HSE06-D3(BJ)": {"highest_filled": -6.97, "lowest_empty": -0.57}}, "dipole_e_Å": 0.44}, "binding": {"value": {"quantity": "adsorption energy of the whole precursor, which is negative where it binds", "eV": {"r²SCAN+rVV10": -0.75, "HSE06-D3(BJ)": -0.89, "optB88-vdW": -0.98, "rev-vdW-DF2": -0.66}, "agreement": "The slab's 4 methods with dispersion agree on the sign, and span 0.32 eV, or 43% of r²SCAN+rVV10's value."}, "held_by": "no bond or hydrogen bond, going by distances", "shortest_distances_Å": {"its Cl to the face's O": 2.99}, "height_of_its_Mo_above_the_undisturbed_layer's_highest_heavy_atom_Å": -1.8, "bader_charge_of_the_bound_molecule_e": -0.01}, "reactions": [{"sort": "exchange of its Cl with the face's O–H", "equation": "O–H* + MoCl₅ → O–MoCl₄* + HCl", "outcome": "DFT converged a saddle, which in the learned potential leads from the whole precursor to the products. On the way in between the inhibitors, the potential found no hump that lay above both its own top of the reaction and a level 1.1 eV under the gas.", "values": [{"quantity": "energy of the saddle, from the layer and the gas apart", "eV": {"r²SCAN+rVV10": 0.29, "HSE06-D3(BJ)": 0.29, "optB88-vdW": 0.17, "rev-vdW-DF2": 0.43}, "agreement": "The slab's 4 methods with dispersion agree on the sign, and span 0.26 eV, or 90% of r²SCAN+rVV10's value."}, {"quantity": "barrier, from the bound precursor to the saddle", "eV": {"r²SCAN+rVV10": 1.04, "HSE06-D3(BJ)": 1.18, "optB88-vdW": 1.15, "rev-vdW-DF2": 1.1}, "agreement": "The slab's 4 methods with dispersion span 0.14 eV, or 13% of r²SCAN+rVV10's value."}, {"quantity": "that top less the same reaction's on the clean face, each from its own reactants apart, in its own cell and at its own best site, which needn't be the same one", "eV": {"r²SCAN+rVV10": 0.7, "HSE06-D3(BJ)": 0.8, "optB88-vdW": 0.79, "rev-vdW-DF2": 0.74}, "agreement": "The slab's 4 methods with dispersion agree on the sign, and span 0.10 eV, or 14% of r²SCAN+rVV10's value."}, {"quantity": "reaction energy with all the products on the surface, from the layer and the gas apart", "eV": {"r²SCAN+rVV10": -0.07, "HSE06-D3(BJ)": -0.19, "optB88-vdW": -0.25, "rev-vdW-DF2": 0.06}, "agreement": "The slab's 4 methods with dispersion disagree on the sign, and span 0.31 eV, about a value near zero."}, {"quantity": "reaction energy with its last product in the gas, from the layer and the gas apart", "eV": {"r²SCAN+rVV10": 0.35, "HSE06-D3(BJ)": 0.16, "optB88-vdW": 0.21, "rev-vdW-DF2": 0.41}, "agreement": "The slab's 4 methods with dispersion agree on the sign, and span 0.25 eV, or 71% of r²SCAN+rVV10's value."}], "states": [{"state": "the reaction's top", "energy_eV": 0.29, "lengths_Å": {"H93–Cl164": 1.43, "Mo162–O92": 1.99, "O92–H93": 1.41, "Mo162–Cl164": 2.71}, "height_of_its_Mo_above_the_undisturbed_layer's_highest_heavy_atom_Å": -3.5, "bonded_neighbours_Å": {"O92": "Si71 1.64, Mo162 1.99", "H93": "Cl164 1.43", "Mo162": "O92 1.99, Cl163 2.23, Cl167 2.27, Cl166 2.28, Cl165 2.30, Cl164 2.71", "Cl164": "H93 1.43, Mo162 2.71"}, "bader_charges_e": {"O92": -1.38, "H93": 0.48, "Mo162": 2.19, "Cl164": -0.48}, "moments_muB": {"cell": 1.0, "Mo162": 0.81}, "gap_eV": {"r²SCAN+rVV10": 0.61, "HSE06-D3(BJ)": 1.78}, "dipole_e_Å": 0.22}, {"state": "the products on the surface", "energy_eV": -0.07, "lengths_Å": {"H93–Cl164": 1.31, "Mo162–O92": 1.88, "O92–H93": 3.74, "Mo162–Cl164": 4.02}, "height_of_its_Mo_above_the_undisturbed_layer's_highest_heavy_atom_Å": -3.5, "bonded_neighbours_Å": {"O92": "Si71 1.62, Mo162 1.88", "H93": "Cl164 1.31", "Mo162": "O92 1.88, Cl167 2.22, Cl163 2.24, Cl166 2.25, Cl165 2.32", "Cl164": "H93 1.31"}, "bader_charges_e": {"O92": -1.33, "H93": 0.4, "Mo162": 2.19, "Cl164": -0.41}, "moments_muB": {"cell": 1.0, "Mo162": 0.79}, "gap_eV": {"r²SCAN+rVV10": 0.59, "HSE06-D3(BJ)": 1.83}, "dipole_e_Å": 0.12}, {"state": "the surface without what leaves", "energy_eV": 0.35, "lengths_Å": {"Mo162–O92": 1.88}, "height_of_its_Mo_above_the_undisturbed_layer's_highest_heavy_atom_Å": -3.4, "bonded_neighbours_Å": {"O92": "Si71 1.62, Mo162 1.88", "Mo162": "O92 1.88, Cl163 2.23, Cl166 2.23, Cl167 2.25, Cl165 2.33"}, "bader_charges_e": {"O92": -1.33, "Mo162": 2.2}, "moments_muB": {"cell": 1.0, "Mo162": 0.79}, "gap_eV": {"r²SCAN+rVV10": 0.54, "HSE06-D3(BJ)": 1.79}, "dipole_e_Å": 0.22}], "positions_Å": {"the reaction's top": "Si71 10.25 0.67 14.41; O92 11.09 0.62 15.82; H93 10.57 -0.15 16.88; Mo162 12.29 1.44 17.18; Cl163 13.43 2.68 15.70; Cl164 10.66 -0.42 18.29; Cl165 13.29 2.22 19.09; Cl166 10.54 2.84 17.64; Cl167 13.66 -0.36 17.10"}}, {"sort": "an attack across the B–O bond that anchors the inhibitor", "equation": "O–[C₆H₁₂BO₂]* + MoCl₅ → O–MoCl₄* + [C₆H₁₂BO₂]Cl", "outcome": "DFT converged a saddle, which in the learned potential leads from the whole precursor to the products. On the way in between the inhibitors, the potential found no hump that lay above both its own top of the reaction and a level 1.1 eV under the gas.", "values": [{"quantity": "energy of the saddle, from the layer and the gas apart", "eV": {"r²SCAN+rVV10": 1.13, "HSE06-D3(BJ)": 1.14, "optB88-vdW": 0.9, "rev-vdW-DF2": 1.2}, "agreement": "The slab's 4 methods with dispersion agree on the sign, and span 0.30 eV, or 27% of r²SCAN+rVV10's value."}, {"quantity": "barrier, from the bound precursor to the saddle", "eV": {"r²SCAN+rVV10": 1.88, "HSE06-D3(BJ)": 2.03, "optB88-vdW": 1.88, "rev-vdW-DF2": 1.87}, "agreement": "The slab's 4 methods with dispersion span 0.16 eV, or 9% of r²SCAN+rVV10's value."}, {"quantity": "reaction energy with all the products on the surface, from the layer and the gas apart", "eV": {"r²SCAN+rVV10": 0.23, "HSE06-D3(BJ)": 0.16, "optB88-vdW": 0.04, "rev-vdW-DF2": 0.36}, "agreement": "The slab's 4 methods with dispersion agree on the sign, and span 0.32 eV, or 139% of r²SCAN+rVV10's value."}, {"quantity": "reaction energy with its last product in the gas, from the layer and the gas apart", "eV": {"r²SCAN+rVV10": 0.94, "HSE06-D3(BJ)": 0.77, "optB88-vdW": 1.14, "rev-vdW-DF2": 1.0}, "agreement": "The slab's 4 methods with dispersion agree on the sign, and span 0.37 eV, or 39% of r²SCAN+rVV10's value."}], "states": [{"state": "the reaction's top", "energy_eV": 1.13, "lengths_Å": {"B120–Cl163": 1.9, "Mo162–O98": 2.05, "B120–O98": 2.08, "Mo162–Cl163": 2.51}, "height_of_its_Mo_above_the_undisturbed_layer's_highest_heavy_atom_Å": -2.4, "bonded_neighbours_Å": {"O98": "Si79 1.66, Mo162 2.05", "B120": "O128 1.36, O121 1.37, Cl163 1.90", "Mo162": "O98 2.05, Cl167 2.25, Cl166 2.26, Cl164 2.29, Cl165 2.32, Cl163 2.51", "Cl163": "B120 1.90, Mo162 2.51"}, "bader_charges_e": {"O98": -1.4, "B120": 2.31, "Mo162": 2.19, "Cl163": -0.63}, "moments_muB": {"cell": 1.0, "Mo162": 0.81}, "gap_eV": {"r²SCAN+rVV10": 0.58, "HSE06-D3(BJ)": 1.75}, "dipole_e_Å": 0.19}, {"state": "the products on the surface", "energy_eV": 0.23, "lengths_Å": {"B120–Cl163": 1.79, "Mo162–O98": 1.85, "B120–O98": 3.69, "Mo162–Cl163": 2.72}, "height_of_its_Mo_above_the_undisturbed_layer's_highest_heavy_atom_Å": -2.6, "bonded_neighbours_Å": {"O98": "Si79 1.68, Mo162 1.85", "B120": "O128 1.34, O121 1.34, Cl163 1.79", "Mo162": "O98 1.85, Cl167 2.24, Cl166 2.30, Cl165 2.32, Cl164 2.37, Cl163 2.72", "Cl163": "B120 1.79, Mo162 2.72"}, "bader_charges_e": {"O98": -1.27, "B120": 2.32, "Mo162": 2.24, "Cl163": -0.7}, "moments_muB": {"cell": 1.0, "Mo162": 0.78}, "gap_eV": {"r²SCAN+rVV10": 0.82, "HSE06-D3(BJ)": 2.02}, "dipole_e_Å": 0.09}, {"state": "the surface without what leaves", "energy_eV": 0.94, "lengths_Å": {"Mo162–O98": 1.79}, "height_of_its_Mo_above_the_undisturbed_layer's_highest_heavy_atom_Å": -2.9, "bonded_neighbours_Å": {"O98": "Si79 1.68, Mo162 1.79", "Mo162": "O98 1.79, Cl166 2.27, Cl164 2.28, Cl165 2.30, Cl167 2.32"}, "bader_charges_e": {"O98": -1.22, "Mo162": 2.22}, "moments_muB": {"cell": 1.0, "Mo162": 0.78}, "gap_eV": {"r²SCAN+rVV10": 0.94, "HSE06-D3(BJ)": 2.16}, "dipole_e_Å": 0.16}]}], "not_searched": ["The clean face's reaction MoCl₅ → MoCl₄* + Cl* wasn't searched here."], "rates": {"celsius": [250, 400, 550], "gas_pressure_Pa": 10, "log10_collisions_with_a_site_per_second": [4.1, 4.1, 4.0], "the_whole_molecule": {"vibrations": "estimated", "entropy_of_adsorption_J_per_mol_K_at_400_C_and_1_bar": -166, "desorption": {"log10_prefactor_per_second_at_400_C": 16.5, "arrhenius_activation_energy_eV_at_400_C": {"r²SCAN+rVV10": 0.6, "rev-vdW-DF2": 0.52, "optB88-vdW": 0.83, "HSE06-D3(BJ)": 0.75}, "log10_rate_constant_per_second": {"r²SCAN+rVV10": [10.7, 12.1, 12.9], "rev-vdW-DF2": [11.5, 12.7, "at once"], "optB88-vdW": [8.5, 10.3, 11.4], "HSE06-D3(BJ)": [9.3, 10.9, 11.9], "spread": [3.0, 2.4, null]}}, "log10_share_of_sites_taken_if_it_did_not_react": {"r²SCAN+rVV10": [-6.6, -8.0, -8.8], "rev-vdW-DF2": [-7.4, -8.6, -9.3], "optB88-vdW": [-4.3, -6.2, -7.4], "HSE06-D3(BJ)": [-5.2, -6.9, -7.9], "spread": [3.1, 2.4, 1.9]}}, "reactions": [{"equation": "O–H* + MoCl₅ → O–MoCl₄* + HCl", "vibrations": "calculated and from the clean face and estimated", "over_its_transition_state_from_the_bound_molecule": {"log10_prefactor_per_second_at_400_C": 12.1, "arrhenius_activation_energy_eV_at_400_C": {"r²SCAN+rVV10": 0.91, "rev-vdW-DF2": 0.97, "optB88-vdW": 1.02, "HSE06-D3(BJ)": 1.05}, "log10_rate_constant_per_second": {"r²SCAN+rVV10": [3.4, 5.3, 6.5], "rev-vdW-DF2": [2.8, 4.8, 6.2], "optB88-vdW": [2.3, 4.5, 5.9], "HSE06-D3(BJ)": [2.0, 4.2, 5.6], "spread": [1.4, 1.1, 0.9]}}, "log10_reverse_rate_constant_per_second": {"r²SCAN+rVV10": [8.2, 8.8, 9.2], "rev-vdW-DF2": [8.0, 8.7, 9.1], "optB88-vdW": [7.6, 8.4, 8.9], "HSE06-D3(BJ)": [7.0, 7.9, 8.5], "spread": [1.2, 0.9, 0.7]}, "desorption_of_its_by_product": {"log10_prefactor_per_second_at_400_C": 14.3, "arrhenius_activation_energy_eV_at_400_C": {"r²SCAN+rVV10": 0.32, "rev-vdW-DF2": 0.24, "optB88-vdW": 0.34, "HSE06-D3(BJ)": 0.25}, "log10_rate_constant_per_second": {"r²SCAN+rVV10": [11.3, 12.0, 12.4], "rev-vdW-DF2": [12.0, 12.5, 12.9], "optB88-vdW": [11.0, 11.7, 12.2], "HSE06-D3(BJ)": [11.9, 12.5, 12.8], "spread": [1.0, 0.8, 0.7]}}, "log10_chance_that_a_colliding_molecule_reacts_before_it_leaves": {"r²SCAN+rVV10": [-7.4, -6.8, -6.3], "rev-vdW-DF2": [-8.7, -7.8, -7.2], "optB88-vdW": [-6.2, -5.8, -5.6], "HSE06-D3(BJ)": [-7.3, -6.7, -6.3], "spread": [2.5, 2.0, 1.6]}, "log10_rate_per_site_per_second_if_it_were_the_only_reaction": {"r²SCAN+rVV10": [-3.2, -2.7, -2.3], "rev-vdW-DF2": [-4.6, -3.7, -3.1], "optB88-vdW": [-2.0, -1.8, -1.5], "HSE06-D3(BJ)": [-3.2, -2.6, -2.3], "spread": [2.6, 1.9, 1.6]}}, {"equation": "O–[C₆H₁₂BO₂]* + MoCl₅ → O–MoCl₄* + [C₆H₁₂BO₂]Cl, where the inhibitor's group is in square brackets", "vibrations": "estimated", "over_its_transition_state_from_the_bound_molecule": {"log10_prefactor_per_second_at_400_C": 12.1, "log10_rate_constant_per_second": {"r²SCAN+rVV10": [-5.3, -1.4, 1.1], "rev-vdW-DF2": [-5.1, -1.3, 1.1], "optB88-vdW": [-5.3, -1.4, 1.0], "HSE06-D3(BJ)": [-6.8, -2.6, 0.1], "spread": [1.7, 1.3, 1.0]}}, "log10_rate_per_site_per_second_if_it_were_the_only_reaction": {"r²SCAN+rVV10": [-11.8, -9.4, -7.7], "rev-vdW-DF2": [-12.5, -9.9, -8.2], "optB88-vdW": [-9.7, -7.7, -6.4], "HSE06-D3(BJ)": [-11.9, -9.4, -7.8], "spread": [2.8, 2.2, 1.8]}}]}}, "run_times": ["annealing of the layer with the learned potential PET-MAD and D3(BJ), 2 runs (161 to 181 atoms): 617 to 1,105 s each on 16 vCPUs (AMD EPYC).", "search for the precursor's poses on the layer with the learned potential PET-MAD and D3(BJ), 2 runs (167 to 187 atoms): 597 to 882 s each on 16 vCPUs (AMD EPYC, Intel Xeon).", "search for the precursor's reaction in the layer with the learned potential PET-MAD and D3(BJ), 4 runs (167 to 187 atoms): 3,705 to 4,226 s each on 16 vCPUs (AMD EPYC).", "r²SCAN+rVV10 relaxation of a molecule in the DFT code, with the learned potential PET-MAD choosing the steps, 4 runs (2 to 22 atoms): 15 to 104 s each on 8 vCPUs (AMD EPYC).", "r²SCAN+rVV10 single point of a molecule in the DFT code, with a search for lower electronic states, 4 runs (2 to 22 atoms): 16 to 59 s each on 8 vCPUs (AMD EPYC).", "r²SCAN+rVV10 relaxation, with the learned potential PET-MAD choosing the steps, 21 runs (145 to 187 atoms): 27 to 911 s each on 16 vCPUs (AMD EPYC, Intel Xeon).", "anneals by molecular dynamics, and relaxations with a learned potential, and not DFT, 6 runs (167 to 187 atoms): 137 to 170 s each on one shared H100.", "r²SCAN+rVV10 single point, with a search for lower electronic states, 17 runs (145 to 187 atoms): 85 to 603 s each on 16 vCPUs (AMD EPYC, Intel Xeon).", "r²SCAN+rVV10 search for a saddle in the DFT code, with the learned potential PET-MAD choosing the steps, 5 runs (167 to 187 atoms): 238 to 963 s each on 16 vCPUs (AMD EPYC, Intel Xeon).", "rev-vdW-DF2 single point, with a search for lower electronic states, 3 runs (161 to 181 atoms): 54 to 128 s each on 16 vCPUs (AMD EPYC, Intel Xeon).", "optB88-vdW single point, with a search for lower electronic states, 3 runs (161 to 181 atoms): 142 to 235 s each on 16 vCPUs (Intel Xeon).", "HSE06-D3(BJ) single point, with a search for lower electronic states, 3 runs (161 to 181 atoms): 542 to 646 s each on 16 vCPUs (Intel Xeon).", "rev-vdW-DF2 single point of a molecule in the DFT code, with a search for lower electronic states, 4 runs (2 to 22 atoms): 15 to 95 s each on 8 vCPUs (AMD EPYC, Intel Xeon).", "optB88-vdW single point of a molecule in the DFT code, with a search for lower electronic states, 4 runs (2 to 22 atoms): 11 to 94 s each on 8 vCPUs (AMD EPYC, Intel Xeon).", "HSE06-D3(BJ) single point of a molecule in the DFT code, with a search for lower electronic states (6 atoms): 16 s on one H200.", "HSE06-D3(BJ) single point of a molecule in the DFT code, with a search for lower electronic states (2 atoms): 14 s on 8 vCPUs (AMD EPYC).", "HSE06-D3(BJ) single point of a molecule in the DFT code, with a search for lower electronic states, 2 runs (22 atoms): 50 to 100 s each on 16 vCPUs (AMD EPYC, Intel Xeon).", "rev-vdW-DF2 single points on 7 structures in the DFT code, with a search for lower electronic states, 2 runs (167 to 187 atoms): 1,791 to 2,369 s each on 16 vCPUs (Intel Xeon).", "optB88-vdW single points on 7 structures in the DFT code, with a search for lower electronic states, 2 runs (167 to 187 atoms): 683 to 1,573 s each on 16 vCPUs (AMD EPYC, Intel Xeon).", "HSE06-D3(BJ) single points on 7 structures in the DFT code, with a search for lower electronic states, 2 runs (167 to 187 atoms): 3,567 to 8,040 s each on 16 vCPUs (AMD EPYC, Intel Xeon).", "r²SCAN+rVV10 force constants by finite differences in the DFT code, 2 runs (161 to 167 atoms): 97 to 2,101 s each on 16 vCPUs (AMD EPYC, Intel Xeon).", "r²SCAN+rVV10 force constants by finite differences in the DFT code (6 atoms): 446 s on 8 vCPUs (AMD EPYC)."]}